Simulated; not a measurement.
{"material": "amorphous Y₀.₆Be₀.₄O₁.₃ on GaN", "family": "amorphous insulators on GaN and silicon carbide", "design": {"channel": "GaN", "host": "Y", "guest": "Be", "share": 0.4, "nitrogen": 0}, "what": "one periodic stack of amorphous Y₀.₆Be₀.₄O₁.₃ and GaN(0001), with two interfaces", "formula": "Be20Ga120Y30H18N120O74", "method": "Quenched from the melt with the learned potential PET-MAD, and partly relaxed in r²SCAN with the channel's inner planes held. The barriers use this stack's line-up, HSE06 edges for the channel, and dielectric-dependent PBE0 edges for the vibrating glass. The channel is two mirrored halves, whose backs are capped with hydrogen and face each other across a gap.", "check_against_measurements": {"summary": "Barriers for holes were compared with 18 photoemission values from three groups, mostly of simple oxides on GaN. A change of insulator within one group's values was 0.63 eV off, against 1.03 eV for predicting no change, but among the metal oxides alone it was hardly better than predicting no change. Barriers for electrons failed the same check (1.6 eV off, no better than no change), and oxynitrides, the interface's own dipole and the other properties are unchecked.", "properties": {"barrier for holes": {"bar": "missed, with an error in a change of 0.63 eV, where 0.5 was allowed and predicting no change gives 1.03", "least_change_taken_as_resolved": "0.65 eV"}}, "failed": {"barrier for electrons": "an error in a change of 1.63 eV, against a bar of 0.50 and 1.60 for predicting no change"}}, "known_limit": "Against 12 measured cases on GaN and SiC, ten of this method's conduction edges were within about 0.8 eV, as often high as low. MgO's was about 3 eV too low, and that of an oxide of Al and Ti 1.5 eV too high. So a change in the barrier for electrons between insulators was no better than predicting none.", "caveats": ["By our own rule, a cell is partly crystallised if its cations' strongest Bragg peak is over half a perfect crystal's. Glassy ones have 0.15 to 0.4 of it, and some lie between.", "The hybrid's gaps of these glasses can miss those of real films by about 2 eV either way. Silica's is 9.9 eV against a measured 8.9 (Afanas'ev and Stesmans, 2000), and MgO's barriers on GaN are 2.3 eV for holes and 0.1 for electrons, against a measured 1.2 and 2.8 (Supardan and colleagues, 2019)."], "quench_ps": 14.1, "partly_crystallised": false, "strongest_bragg_peak_of_the_cations": 0.131, "barriers_ev": {"electrons": 1.783, "holes": 1.409}, "r2scan_gap_at_one_k_point_ev": 2.429, "largest_force_left_ev_angstrom": 0.07, "structure_from_learned_potential": {"lattice_angstrom": [[9.567, 5.524, 0.0], [-9.567, 5.524, 0.0], [0.0, 0.0, 44.93]], "sites_fractional": [["Ga", 0.9989, 0.4891, 0.6244], ["Ga", 0.166, 0.8366, 0.6244], ["Ga", 0.9955, 0.0018, 0.6247], ["Ga", 0.168, 0.3298, 0.6253], ["Ga", 0.3336, 0.6657, 0.6267], ["Ga", 0.3346, 0.1661, 0.626], ["Ga", 0.5043, 0.5022, 0.6263], ["Ga", 0.666, 0.8308, 0.6222], ["Ga", 0.4986, 0.9931, 0.625], ["Ga", 0.6623, 0.3246, 0.6236], ["Ga", 0.8383, 0.6629, 0.6229], ["Ga", 0.8269, 0.1618, 0.6206], ["N", 0.1649, 0.6646, 0.6121], ["N", 0.3349, 0.999, 0.611], ["N", 0.1673, 0.1639, 0.6107], ["N", 0.3346, 0.4996, 0.6118], ["N", 0.4974, 0.8279, 0.6098], ["N", 0.4996, 0.3344, 0.611], ["N", 0.6707, 0.6648, 0.6105], ["N", 0.8301, 0.996, 0.6082], ["N", 0.6595, 0.1597, 0.6083], ["N", 0.8324, 0.4932, 0.6102], ["N", 0.9995, 0.8354, 0.6102], ["N", 0.0009, 0.3256, 0.6091], ["Ga", 0.1669, 0.6664, 0.5676], ["Ga", 0.334, 0.0004, 0.5671], ["Ga", 0.1669, 0.1665, 0.5672], ["Ga", 0.3337, 0.5002, 0.5676], ["Ga", 0.4993, 0.8328, 0.5666], ["Ga", 0.4996, 0.3336, 0.5672], ["Ga", 0.6668, 0.6659, 0.5667], ["Ga", 0.8333, 0.9993, 0.5657], ["Ga", 0.6652, 0.1655, 0.5657], ["Ga", 0.8332, 0.4986, 0.5666], ["Ga", 0.0002, 0.8342, 0.5667], ["Ga", 0.0009, 0.3326, 0.5662], ["N", 0.0, 0.5, 0.5524], ["N", 0.1667, 0.8333, 0.5524], ["N", 0.0, 0.0, 0.5524], ["N", 0.1667, 0.3333, 0.5524], ["N", 0.3333, 0.6667, 0.5524], ["N", 0.3333, 0.1667, 0.5524], ["N", 0.5, 0.5, 0.5524], ["N", 0.6667, 0.8333, 0.5524], ["N", 0.5, 0.0, 0.5524], ["N", 0.6667, 0.3333, 0.5524], ["N", 0.8333, 0.6667, 0.5524], ["N", 0.8333, 0.1667, 0.5524], ["Ga", 0.0, 0.5, 0.5089], ["Ga", 0.1667, 0.8333, 0.5089], ["Ga", 0.0, 0.0, 0.5089], ["Ga", 0.1667, 0.3333, 0.5089], ["Ga", 0.3333, 0.6667, 0.5089], ["Ga", 0.3333, 0.1667, 0.5089], ["Ga", 0.5, 0.5, 0.5089], ["Ga", 0.6667, 0.8333, 0.5089], ["Ga", 0.5, 0.0, 0.5089], ["Ga", 0.6667, 0.3333, 0.5089], ["Ga", 0.8333, 0.6667, 0.5089], ["Ga", 0.8333, 0.1667, 0.5089], ["N", 0.1667, 0.6667, 0.4946], ["N", 0.3333, 1.0, 0.4946], ["N", 0.1667, 0.1667, 0.4946], ["N", 0.3333, 0.5, 0.4946], ["N", 0.5, 0.8333, 0.4946], ["N", 0.5, 0.3333, 0.4946], ["N", 0.6667, 0.6667, 0.4946], ["N", 0.8333, 1.0, 0.4946], ["N", 0.6667, 0.1667, 0.4946], ["N", 0.8333, 0.5, 0.4946], ["N", 0.0, 0.8333, 0.4946], ["N", 1.0, 0.3333, 0.4946], ["Ga", 0.1667, 0.6667, 0.4511], ["Ga", 0.3333, 1.0, 0.4511], ["Ga", 0.1667, 0.1667, 0.4511], ["Ga", 0.3333, 0.5, 0.4511], ["Ga", 0.5, 0.8333, 0.4511], ["Ga", 0.5, 0.3333, 0.4511], ["Ga", 0.6667, 0.6667, 0.4511], ["Ga", 0.8333, 1.0, 0.4511], ["Ga", 0.6667, 0.1667, 0.4511], ["Ga", 0.8333, 0.5, 0.4511], ["Ga", 0.0, 0.8333, 0.4511], ["Ga", 1.0, 0.3333, 0.4511], ["N", 0.0, 0.5, 0.4368], ["N", 0.1667, 0.8333, 0.4368], ["N", 0.0, 0.0, 0.4368], ["N", 0.1667, 0.3333, 0.4368], ["N", 0.3333, 0.6667, 0.4368], ["N", 0.3333, 0.1667, 0.4368], ["N", 0.5, 0.5, 0.4368], ["N", 0.6667, 0.8333, 0.4368], ["N", 0.5, 0.0, 0.4368], ["N", 0.6667, 0.3333, 0.4368], ["N", 0.8333, 0.6667, 0.4368], ["N", 0.8333, 0.1667, 0.4368], ["Ga", 0.0, 0.5, 0.3933], ["Ga", 0.1667, 0.8333, 0.3933], ["Ga", 0.0, 0.0, 0.3933], ["Ga", 0.1667, 0.3333, 0.3933], ["Ga", 0.3333, 0.6667, 0.3933], ["Ga", 0.3333, 0.1667, 0.3933], ["Ga", 0.5, 0.5, 0.3933], ["Ga", 0.6667, 0.8333, 0.3933], ["Ga", 0.5, 0.0, 0.3933], ["Ga", 0.6667, 0.3333, 0.3933], ["Ga", 0.8333, 0.6667, 0.3933], ["Ga", 0.8333, 0.1667, 0.3933], ["N", 0.1667, 0.6667, 0.379], ["N", 0.3333, 1.0, 0.379], ["N", 0.1667, 0.1667, 0.379], ["N", 0.3333, 0.5, 0.379], ["N", 0.5, 0.8333, 0.379], ["N", 0.5, 0.3333, 0.379], ["N", 0.6667, 0.6667, 0.379], ["N", 0.8333, 1.0, 0.379], ["N", 0.6667, 0.1667, 0.379], ["N", 0.8333, 0.5, 0.379], ["N", 0.0, 0.8333, 0.379], ["N", 1.0, 0.3333, 0.379], ["H", 0.3333, 1.0, 0.3563], ["H", 0.1667, 0.1667, 0.3563], ["H", 0.3333, 0.5, 0.3563], ["H", 0.5, 0.8333, 0.3563], ["H", 0.6667, 0.6667, 0.3563], ["H", 0.6667, 0.1667, 0.3563], ["H", 0.8333, 0.5, 0.3563], ["H", 0.0, 0.8333, 0.3563], ["H", 1.0, 0.3333, 0.3563], ["Ga", 0.9974, 0.5004, 0.0012], ["Ga", 0.1622, 0.8331, 0.0007], ["Ga", 0.0005, 0.0036, 0.0055], ["Ga", 0.1636, 0.3346, 0.0007], ["Ga", 0.3359, 0.6743, 0.002], ["Ga", 0.3344, 0.1696, 0.998], ["Ga", 0.5028, 0.5005, 0.999], ["Ga", 0.6684, 0.8336, 0.9951], ["Ga", 0.5023, 0.0024, 0.9986], ["Ga", 0.6685, 0.3364, 0.0007], ["Ga", 0.8312, 0.6654, 0.999], ["Ga", 0.8374, 0.1664, 0.0014], ["N", 0.1641, 0.667, 0.0148], ["N", 0.3338, 0.0018, 0.0131], ["N", 0.1726, 0.1736, 0.0152], ["N", 0.3344, 0.5016, 0.0129], ["N", 0.5073, 0.8393, 0.0138], ["N", 0.501, 0.3345, 0.0142], ["N", 0.6662, 0.6685, 0.0127], ["N", 0.8274, 0.9969, 0.015], ["N", 0.6694, 0.169, 0.0133], ["N", 0.8324, 0.5024, 0.0151], ["N", 0.9955, 0.8313, 0.0151], ["N", 0.0001, 0.3351, 0.0156], ["Ga", 0.1662, 0.6666, 0.0581], ["Ga", 0.3339, 0.0008, 0.057], ["Ga", 0.1691, 0.1687, 0.0583], ["Ga", 0.3339, 0.4999, 0.0573], ["Ga", 0.5027, 0.8352, 0.0572], ["Ga", 0.4999, 0.3335, 0.0575], ["Ga", 0.6669, 0.6677, 0.0567], ["Ga", 0.8306, 0.9985, 0.0581], ["Ga", 0.6668, 0.1669, 0.0574], ["Ga", 0.8331, 0.5006, 0.0581], ["Ga", 0.9991, 0.8317, 0.0583], ["Ga", 0.0002, 0.3336, 0.0584], ["N", 0.0, 0.5, 0.0721], ["N", 0.1667, 0.8333, 0.0721], ["N", 0.0, 0.0, 0.0721], ["N", 0.1667, 0.3333, 0.0721], ["N", 0.3333, 0.6667, 0.0721], ["N", 0.3333, 0.1667, 0.0721], ["N", 0.5, 0.5, 0.0721], ["N", 0.6667, 0.8333, 0.0721], ["N", 0.5, 0.0, 0.0721], ["N", 0.6667, 0.3333, 0.0721], ["N", 0.8333, 0.6667, 0.0721], ["N", 0.8333, 0.1667, 0.0721], ["Ga", 0.0, 0.5, 0.1156], ["Ga", 0.1667, 0.8333, 0.1156], ["Ga", 0.0, 0.0, 0.1156], ["Ga", 0.1667, 0.3333, 0.1156], ["Ga", 0.3333, 0.6667, 0.1156], ["Ga", 0.3333, 0.1667, 0.1156], ["Ga", 0.5, 0.5, 0.1156], ["Ga", 0.6667, 0.8333, 0.1156], ["Ga", 0.5, 0.0, 0.1156], ["Ga", 0.6667, 0.3333, 0.1156], ["Ga", 0.8333, 0.6667, 0.1156], ["Ga", 0.8333, 0.1667, 0.1156], ["N", 0.1667, 0.6667, 0.1299], ["N", 0.3333, 1.0, 0.1299], ["N", 0.1667, 0.1667, 0.1299], ["N", 0.3333, 0.5, 0.1299], ["N", 0.5, 0.8333, 0.1299], ["N", 0.5, 0.3333, 0.1299], ["N", 0.6667, 0.6667, 0.1299], ["N", 0.8333, 1.0, 0.1299], ["N", 0.6667, 0.1667, 0.1299], ["N", 0.8333, 0.5, 0.1299], ["N", 0.0, 0.8333, 0.1299], ["N", 1.0, 0.3333, 0.1299], ["Ga", 0.1667, 0.6667, 0.1734], ["Ga", 0.3333, 1.0, 0.1734], ["Ga", 0.1667, 0.1667, 0.1734], ["Ga", 0.3333, 0.5, 0.1734], ["Ga", 0.5, 0.8333, 0.1734], ["Ga", 0.5, 0.3333, 0.1734], ["Ga", 0.6667, 0.6667, 0.1734], ["Ga", 0.8333, 1.0, 0.1734], ["Ga", 0.6667, 0.1667, 0.1734], ["Ga", 0.8333, 0.5, 0.1734], ["Ga", 0.0, 0.8333, 0.1734], ["Ga", 1.0, 0.3333, 0.1734], ["N", 0.0, 0.5, 0.1877], ["N", 0.1667, 0.8333, 0.1877], ["N", 0.0, 0.0, 0.1877], ["N", 0.1667, 0.3333, 0.1877], ["N", 0.3333, 0.6667, 0.1877], ["N", 0.3333, 0.1667, 0.1877], ["N", 0.5, 0.5, 0.1877], ["N", 0.6667, 0.8333, 0.1877], ["N", 0.5, 0.0, 0.1877], ["N", 0.6667, 0.3333, 0.1877], ["N", 0.8333, 0.6667, 0.1877], ["N", 0.8333, 0.1667, 0.1877], ["Ga", 0.0, 0.5, 0.2312], ["Ga", 0.1667, 0.8333, 0.2312], ["Ga", 0.0, 0.0, 0.2312], ["Ga", 0.1667, 0.3333, 0.2312], ["Ga", 0.3333, 0.6667, 0.2312], ["Ga", 0.3333, 0.1667, 0.2312], ["Ga", 0.5, 0.5, 0.2312], ["Ga", 0.6667, 0.8333, 0.2312], ["Ga", 0.5, 0.0, 0.2312], ["Ga", 0.6667, 0.3333, 0.2312], ["Ga", 0.8333, 0.6667, 0.2312], ["Ga", 0.8333, 0.1667, 0.2312], ["N", 0.1667, 0.6667, 0.2455], ["N", 0.3333, 1.0, 0.2455], ["N", 0.1667, 0.1667, 0.2455], ["N", 0.3333, 0.5, 0.2455], ["N", 0.5, 0.8333, 0.2455], ["N", 0.5, 0.3333, 0.2455], ["N", 0.6667, 0.6667, 0.2455], ["N", 0.8333, 1.0, 0.2455], ["N", 0.6667, 0.1667, 0.2455], ["N", 0.8333, 0.5, 0.2455], ["N", 0.0, 0.8333, 0.2455], ["N", 1.0, 0.3333, 0.2455], ["H", 0.3333, 1.0, 0.2682], ["H", 0.1667, 0.1667, 0.2682], ["H", 0.3333, 0.5, 0.2682], ["H", 0.5, 0.8333, 0.2682], ["H", 0.6667, 0.6667, 0.2682], ["H", 0.6667, 0.1667, 0.2682], ["H", 0.8333, 0.5, 0.2682], ["H", 0.0, 0.8333, 0.2682], ["H", 1.0, 0.3333, 0.2682], ["O", 0.9644, 0.0206, 0.6648], ["Y", 0.9694, 0.432, 0.8267], ["O", 0.5106, 0.8111, 0.7139], ["Be", 0.8052, 0.9942, 0.6738], ["O", 0.194, 0.9618, 0.905], ["O", 0.5412, 0.7083, 0.9029], ["Y", 0.4934, 0.239, 0.7025], ["Be", 0.0101, 0.1535, 0.9493], ["O", 0.5244, 0.0423, 0.7764], ["Y", 0.1539, 0.0752, 0.6981], ["Y", 0.0122, 0.5949, 0.7517], ["O", 0.4436, 0.8864, 0.8924], ["Be", 0.6507, 0.8483, 0.9227], ["Be", 0.4023, 0.2008, 0.8224], ["O", 0.9546, 0.4645, 0.9609], ["Y", 0.6987, 0.5203, 0.811], ["O", 0.9049, 0.9996, 0.8472], ["Be", 0.5601, 0.6939, 0.7958], ["Y", 0.714, 0.8192, 0.8579], ["Y", 0.5943, 0.3175, 0.8688], ["O", 0.5728, 0.4277, 0.7714], ["O", 0.3121, 0.1505, 0.7943], ["O", 0.4537, 0.1104, 0.8391], ["Be", 0.9812, 0.344, 0.9482], ["O", 0.698, 0.5699, 0.8635], ["Be", 0.673, 0.5301, 0.7466], ["O", 0.3431, 0.6952, 0.962], ["O", 0.8586, 0.0254, 0.7629], ["O", 0.0306, 0.66, 0.7055], ["Y", 0.3179, 0.8475, 0.9346], ["O", 0.6521, 0.281, 0.6637], ["Y", 0.9994, 0.8804, 0.9356], ["O", 0.1448, 0.8323, 0.9602], ["Be", 0.9202, 0.0281, 0.7292], ["O", 0.0785, 0.3414, 0.8524], ["O", 0.9486, 0.3855, 0.7281], ["O", 0.5945, 0.9405, 0.8457], ["O", 0.3632, 0.6914, 0.6681], ["O", 0.0475, 0.124, 0.9168], ["O", 0.7877, 0.1276, 0.6611], ["O", 0.6696, 0.842, 0.6645], ["O", 0.4651, 0.3524, 0.8341], ["O", 0.8332, 0.5035, 0.9109], ["O", 0.8715, 0.1791, 0.9599], ["O", 0.6481, 0.6735, 0.7381], ["Y", 0.9273, 0.6711, 0.8699], ["Y", 0.3044, 0.424, 0.8461], ["Be", 0.0849, 0.7891, 0.8156], ["O", 0.7024, 0.7315, 0.81], ["Y", 0.0934, 0.0774, 0.8178], ["O", 0.0125, 0.0321, 0.966], ["Y", 0.6467, 0.9989, 0.7418], ["O", 0.257, 0.6408, 0.9089], ["Be", 0.5148, 0.7003, 0.7404], ["O", 0.3346, 0.1679, 0.6665], ["O", 0.6838, 0.8203, 0.9541], ["O", 0.128, 0.8638, 0.8503], ["O", 0.0311, 0.5429, 0.8747], ["O", 0.2379, 0.7583, 0.7471], ["O", 0.1499, 0.8492, 0.6657], ["O", 0.3099, 0.0186, 0.7207], ["Be", 0.8363, 0.4994, 0.9478], ["Y", 0.3257, 0.5199, 0.9364], ["O", 0.8595, 0.2348, 0.8015], ["O", 0.718, 0.981, 0.9017], ["Y", 0.0014, 0.2713, 0.7662], ["O", 0.3603, 0.5537, 0.7418], ["O", 0.2069, 0.1347, 0.8615], ["O", 0.8637, 0.6559, 0.6647], ["O", 0.8086, 0.0271, 0.7076], ["Be", 0.4075, 0.723, 0.8897], ["Y", 0.3473, 0.475, 0.695], ["Y", 0.8539, 0.8198, 0.7675], ["O", 0.6696, 0.3505, 0.9585], ["Y", 0.6665, 0.5914, 0.9182], ["O", 0.5099, 0.9743, 0.6671], ["O", 0.5126, 0.0122, 0.957], ["O", 0.3627, 0.204, 0.9576], ["Y", 0.7204, 0.6958, 0.6927], ["O", 0.0876, 0.4976, 0.7845], ["O", 0.3077, 0.4049, 0.8954], ["Be", 0.1703, 0.986, 0.872], ["O", 0.5203, 0.3416, 0.9122], ["O", 0.0631, 0.1835, 0.7255], ["Y", 0.2753, 0.2031, 0.911], ["O", 0.9509, 0.8995, 0.723], ["O", 0.8342, 0.6441, 0.9572], ["Y", 0.9737, 0.2579, 0.6902], ["O", 0.1306, 0.3367, 0.9582], ["Be", 0.5211, 0.8279, 0.6778], ["Y", 0.3089, 0.6611, 0.7814], ["Y", 0.2858, 0.8186, 0.7003], ["O", 0.9323, 0.3231, 0.9136], ["O", 0.7396, 0.357, 0.8318], ["O", 0.3169, 0.6495, 0.8571], ["Y", 0.6494, 0.1272, 0.8162], ["O", 0.1627, 0.2791, 0.7963], ["O", 0.5026, 0.485, 0.9568], ["O", 0.9796, 0.4376, 0.6634], ["Be", 0.6497, 0.1289, 0.6765], ["O", 0.827, 0.6059, 0.764], ["O", 0.5419, 0.7863, 0.7718], ["Y", 0.8311, 0.4415, 0.6933], ["O", 0.9482, 0.6355, 0.822], ["O", 0.6722, 0.4737, 0.7136], ["O", 0.8495, 0.7875, 0.8982], ["Y", 0.9468, 0.1638, 0.8813], ["O", 0.1741, 0.3314, 0.6671], ["O", 0.4194, 0.5617, 0.8049], ["O", 0.6503, 0.1645, 0.7109], ["O", 0.3476, 0.3026, 0.7206], ["O", 0.0587, 0.8872, 0.7917], ["O", 0.2389, 0.7986, 0.8062], ["Be", 0.9364, 0.4537, 0.9013], ["Y", 0.6943, 0.1727, 0.9322], ["Be", 0.5112, 0.3342, 0.9479], ["O", 0.5288, 0.5332, 0.6674], ["Be", 0.1863, 0.5838, 0.8788], ["O", 0.654, 0.1621, 0.8846], ["Y", 0.3003, 0.9719, 0.7699], ["Be", 0.0133, 0.7296, 0.6784], ["Y", 0.3594, 0.3644, 0.7688], ["Y", 0.3537, 0.8806, 0.8475], ["Be", 0.6043, 0.998, 0.8808]]}, "structure_after_r2scan": {"lattice_angstrom": [[9.567, 5.524, 0.0], [-9.567, 5.524, 0.0], [0.0, 0.0, 44.93]], "sites_fractional": [["Ga", 0.9977, 0.4893, 0.6252], ["Ga", 0.1654, 0.8354, 0.6246], ["Ga", 0.9959, 0.0021, 0.6251], ["Ga", 0.1673, 0.3301, 0.6257], ["Ga", 0.3335, 0.6665, 0.6268], ["Ga", 0.3334, 0.1656, 0.6262], ["Ga", 0.5029, 0.5018, 0.6261], ["Ga", 0.6661, 0.8316, 0.6225], ["Ga", 0.4989, 0.9941, 0.6253], ["Ga", 0.6623, 0.3252, 0.6238], ["Ga", 0.8382, 0.6634, 0.6231], ["Ga", 0.8275, 0.1625, 0.621], ["N", 0.1642, 0.6639, 0.6122], ["N", 0.3346, 0.9987, 0.6112], ["N", 0.1669, 0.1646, 0.6109], ["N", 0.3338, 0.4998, 0.6119], ["N", 0.4979, 0.8289, 0.6099], ["N", 0.499, 0.334, 0.6111], ["N", 0.6703, 0.6654, 0.6107], ["N", 0.8305, 0.9967, 0.6085], ["N", 0.6602, 0.1603, 0.6085], ["N", 0.8321, 0.4936, 0.6103], ["N", 0.9996, 0.8357, 0.6103], ["N", 0.0008, 0.3267, 0.6095], ["Ga", 0.1667, 0.6662, 0.5677], ["Ga", 0.334, 0.0004, 0.5673], ["Ga", 0.1668, 0.1666, 0.5674], ["Ga", 0.3334, 0.5002, 0.5677], ["Ga", 0.4993, 0.833, 0.5667], ["Ga", 0.4995, 0.3335, 0.5673], ["Ga", 0.6669, 0.6661, 0.5668], ["Ga", 0.8335, 0.9994, 0.5659], ["Ga", 0.6651, 0.1655, 0.5659], ["Ga", 0.8333, 0.4987, 0.5668], ["Ga", 0.0002, 0.8344, 0.5668], ["Ga", 0.0009, 0.3328, 0.5665], ["N", 0.0, 0.5, 0.5524], ["N", 0.1667, 0.8333, 0.5524], ["N", 0.0, 0.0, 0.5524], ["N", 0.1667, 0.3333, 0.5524], ["N", 0.3333, 0.6667, 0.5524], ["N", 0.3333, 0.1667, 0.5524], ["N", 0.5, 0.5, 0.5524], ["N", 0.6667, 0.8333, 0.5524], ["N", 0.5, 0.0, 0.5524], ["N", 0.6667, 0.3333, 0.5524], ["N", 0.8333, 0.6667, 0.5524], ["N", 0.8333, 0.1667, 0.5524], ["Ga", 0.0, 0.5, 0.5089], ["Ga", 0.1667, 0.8333, 0.5089], ["Ga", 0.0, 0.0, 0.5089], ["Ga", 0.1667, 0.3333, 0.5089], ["Ga", 0.3333, 0.6667, 0.5089], ["Ga", 0.3333, 0.1667, 0.5089], ["Ga", 0.5, 0.5, 0.5089], ["Ga", 0.6667, 0.8333, 0.5089], ["Ga", 0.5, 0.0, 0.5089], ["Ga", 0.6667, 0.3333, 0.5089], ["Ga", 0.8333, 0.6667, 0.5089], ["Ga", 0.8333, 0.1667, 0.5089], ["N", 0.1667, 0.6667, 0.4946], ["N", 0.3333, 1.0, 0.4946], ["N", 0.1667, 0.1667, 0.4946], ["N", 0.3333, 0.5, 0.4946], ["N", 0.5, 0.8333, 0.4946], ["N", 0.5, 0.3333, 0.4946], ["N", 0.6667, 0.6667, 0.4946], ["N", 0.8333, 1.0, 0.4946], ["N", 0.6667, 0.1667, 0.4946], ["N", 0.8333, 0.5, 0.4946], ["N", 0.0, 0.8333, 0.4946], ["N", 1.0, 0.3333, 0.4946], ["Ga", 0.1667, 0.6667, 0.4511], ["Ga", 0.3333, 1.0, 0.4511], ["Ga", 0.1667, 0.1667, 0.4511], ["Ga", 0.3333, 0.5, 0.4511], ["Ga", 0.5, 0.8333, 0.4511], ["Ga", 0.5, 0.3333, 0.4511], ["Ga", 0.6667, 0.6667, 0.4511], ["Ga", 0.8333, 1.0, 0.4511], ["Ga", 0.6667, 0.1667, 0.4511], ["Ga", 0.8333, 0.5, 0.4511], ["Ga", 0.0, 0.8333, 0.4511], ["Ga", 1.0, 0.3333, 0.4511], ["N", 0.0, 0.5, 0.4368], ["N", 0.1667, 0.8333, 0.4368], ["N", 0.0, 0.0, 0.4368], ["N", 0.1667, 0.3333, 0.4368], ["N", 0.3333, 0.6667, 0.4368], ["N", 0.3333, 0.1667, 0.4368], ["N", 0.5, 0.5, 0.4368], ["N", 0.6667, 0.8333, 0.4368], ["N", 0.5, 0.0, 0.4368], ["N", 0.6667, 0.3333, 0.4368], ["N", 0.8333, 0.6667, 0.4368], ["N", 0.8333, 0.1667, 0.4368], ["Ga", 0.0, 0.5, 0.3933], ["Ga", 0.1667, 0.8333, 0.3933], ["Ga", 0.0, 0.0, 0.3933], ["Ga", 0.1667, 0.3333, 0.3933], ["Ga", 0.3333, 0.6667, 0.3933], ["Ga", 0.3333, 0.1667, 0.3933], ["Ga", 0.5, 0.5, 0.3933], ["Ga", 0.6667, 0.8333, 0.3933], ["Ga", 0.5, 0.0, 0.3933], ["Ga", 0.6667, 0.3333, 0.3933], ["Ga", 0.8333, 0.6667, 0.3933], ["Ga", 0.8333, 0.1667, 0.3933], ["N", 0.1667, 0.6667, 0.379], ["N", 0.3333, 1.0, 0.379], ["N", 0.1667, 0.1667, 0.379], ["N", 0.3333, 0.5, 0.379], ["N", 0.5, 0.8333, 0.379], ["N", 0.5, 0.3333, 0.379], ["N", 0.6667, 0.6667, 0.379], ["N", 0.8333, 1.0, 0.379], ["N", 0.6667, 0.1667, 0.379], ["N", 0.8333, 0.5, 0.379], ["N", 0.0, 0.8333, 0.379], ["N", 1.0, 0.3333, 0.379], ["H", 0.3333, 1.0, 0.3563], ["H", 0.1667, 0.1667, 0.3563], ["H", 0.3333, 0.5, 0.3563], ["H", 0.5, 0.8333, 0.3563], ["H", 0.6667, 0.6667, 0.3563], ["H", 0.6667, 0.1667, 0.3563], ["H", 0.8333, 0.5, 0.3563], ["H", 0.0, 0.8333, 0.3563], ["H", 1.0, 0.3333, 0.3563], ["Ga", 0.9985, 0.5023, 0.0013], ["Ga", 0.1634, 0.8346, 0.0004], ["Ga", 0.0015, 0.0063, 0.0042], ["Ga", 0.1637, 0.3359, 0.0003], ["Ga", 0.3367, 0.6747, 0.0016], ["Ga", 0.3353, 0.1708, 0.9984], ["Ga", 0.5043, 0.501, 0.9984], ["Ga", 0.6689, 0.8349, 0.9949], ["Ga", 0.5018, 0.0028, 0.9979], ["Ga", 0.6699, 0.3378, 0.0011], ["Ga", 0.8315, 0.6667, 0.9993], ["Ga", 0.8375, 0.1679, 0.0008], ["N", 0.1657, 0.6686, 0.0147], ["N", 0.3344, 0.0028, 0.0131], ["N", 0.1728, 0.1748, 0.0149], ["N", 0.3356, 0.5021, 0.0125], ["N", 0.5074, 0.8402, 0.0134], ["N", 0.5021, 0.3359, 0.0143], ["N", 0.6663, 0.6694, 0.0127], ["N", 0.8289, 0.9989, 0.0146], ["N", 0.6691, 0.1691, 0.0131], ["N", 0.8336, 0.504, 0.0153], ["N", 0.9968, 0.8342, 0.0146], ["N", 0.0004, 0.3362, 0.0154], ["Ga", 0.1663, 0.6669, 0.058], ["Ga", 0.3341, 0.0008, 0.0569], ["Ga", 0.1689, 0.1687, 0.0581], ["Ga", 0.334, 0.4999, 0.0571], ["Ga", 0.5027, 0.8354, 0.0569], ["Ga", 0.5, 0.3338, 0.0575], ["Ga", 0.6666, 0.6677, 0.0567], ["Ga", 0.8309, 0.9988, 0.0577], ["Ga", 0.6666, 0.1666, 0.0572], ["Ga", 0.8332, 0.5008, 0.0582], ["Ga", 0.9992, 0.8324, 0.058], ["Ga", 0.0001, 0.3336, 0.0583], ["N", 0.0, 0.5, 0.0721], ["N", 0.1667, 0.8333, 0.0721], ["N", 0.0, 0.0, 0.0721], ["N", 0.1667, 0.3333, 0.0721], ["N", 0.3333, 0.6667, 0.0721], ["N", 0.3333, 0.1667, 0.0721], ["N", 0.5, 0.5, 0.0721], ["N", 0.6667, 0.8333, 0.0721], ["N", 0.5, 0.0, 0.0721], ["N", 0.6667, 0.3333, 0.0721], ["N", 0.8333, 0.6667, 0.0721], ["N", 0.8333, 0.1667, 0.0721], ["Ga", 0.0, 0.5, 0.1156], ["Ga", 0.1667, 0.8333, 0.1156], ["Ga", 0.0, 0.0, 0.1156], ["Ga", 0.1667, 0.3333, 0.1156], ["Ga", 0.3333, 0.6667, 0.1156], ["Ga", 0.3333, 0.1667, 0.1156], ["Ga", 0.5, 0.5, 0.1156], ["Ga", 0.6667, 0.8333, 0.1156], ["Ga", 0.5, 0.0, 0.1156], ["Ga", 0.6667, 0.3333, 0.1156], ["Ga", 0.8333, 0.6667, 0.1156], ["Ga", 0.8333, 0.1667, 0.1156], ["N", 0.1667, 0.6667, 0.1299], ["N", 0.3333, 1.0, 0.1299], ["N", 0.1667, 0.1667, 0.1299], ["N", 0.3333, 0.5, 0.1299], ["N", 0.5, 0.8333, 0.1299], ["N", 0.5, 0.3333, 0.1299], ["N", 0.6667, 0.6667, 0.1299], ["N", 0.8333, 1.0, 0.1299], ["N", 0.6667, 0.1667, 0.1299], ["N", 0.8333, 0.5, 0.1299], ["N", 0.0, 0.8333, 0.1299], ["N", 1.0, 0.3333, 0.1299], ["Ga", 0.1667, 0.6667, 0.1734], ["Ga", 0.3333, 1.0, 0.1734], ["Ga", 0.1667, 0.1667, 0.1734], ["Ga", 0.3333, 0.5, 0.1734], ["Ga", 0.5, 0.8333, 0.1734], ["Ga", 0.5, 0.3333, 0.1734], ["Ga", 0.6667, 0.6667, 0.1734], ["Ga", 0.8333, 1.0, 0.1734], ["Ga", 0.6667, 0.1667, 0.1734], ["Ga", 0.8333, 0.5, 0.1734], ["Ga", 0.0, 0.8333, 0.1734], ["Ga", 1.0, 0.3333, 0.1734], ["N", 0.0, 0.5, 0.1877], ["N", 0.1667, 0.8333, 0.1877], ["N", 0.0, 0.0, 0.1877], ["N", 0.1667, 0.3333, 0.1877], ["N", 0.3333, 0.6667, 0.1877], ["N", 0.3333, 0.1667, 0.1877], ["N", 0.5, 0.5, 0.1877], ["N", 0.6667, 0.8333, 0.1877], ["N", 0.5, 0.0, 0.1877], ["N", 0.6667, 0.3333, 0.1877], ["N", 0.8333, 0.6667, 0.1877], ["N", 0.8333, 0.1667, 0.1877], ["Ga", 0.0, 0.5, 0.2312], ["Ga", 0.1667, 0.8333, 0.2312], ["Ga", 0.0, 0.0, 0.2312], ["Ga", 0.1667, 0.3333, 0.2312], ["Ga", 0.3333, 0.6667, 0.2312], ["Ga", 0.3333, 0.1667, 0.2312], ["Ga", 0.5, 0.5, 0.2312], ["Ga", 0.6667, 0.8333, 0.2312], ["Ga", 0.5, 0.0, 0.2312], ["Ga", 0.6667, 0.3333, 0.2312], ["Ga", 0.8333, 0.6667, 0.2312], ["Ga", 0.8333, 0.1667, 0.2312], ["N", 0.1667, 0.6667, 0.2455], ["N", 0.3333, 1.0, 0.2455], ["N", 0.1667, 0.1667, 0.2455], ["N", 0.3333, 0.5, 0.2455], ["N", 0.5, 0.8333, 0.2455], ["N", 0.5, 0.3333, 0.2455], ["N", 0.6667, 0.6667, 0.2455], ["N", 0.8333, 1.0, 0.2455], ["N", 0.6667, 0.1667, 0.2455], ["N", 0.8333, 0.5, 0.2455], ["N", 0.0, 0.8333, 0.2455], ["N", 1.0, 0.3333, 0.2455], ["H", 0.3333, 1.0, 0.2682], ["H", 0.1667, 0.1667, 0.2682], ["H", 0.3333, 0.5, 0.2682], ["H", 0.5, 0.8333, 0.2682], ["H", 0.6667, 0.6667, 0.2682], ["H", 0.6667, 0.1667, 0.2682], ["H", 0.8333, 0.5, 0.2682], ["H", 0.0, 0.8333, 0.2682], ["H", 1.0, 0.3333, 0.2682], ["O", 0.9658, 0.0204, 0.6652], ["Y", 0.9728, 0.4437, 0.8284], ["O", 0.5098, 0.8122, 0.714], ["Be", 0.8081, 0.996, 0.6743], ["O", 0.1835, 0.9557, 0.9044], ["O", 0.5445, 0.7109, 0.9022], ["Y", 0.4907, 0.2367, 0.7022], ["Be", 0.0123, 0.161, 0.9483], ["O", 0.533, 0.049, 0.7763], ["Y", 0.1534, 0.0783, 0.6997], ["Y", 0.0128, 0.5986, 0.7531], ["O", 0.4429, 0.8842, 0.8924], ["Be", 0.6524, 0.8492, 0.9224], ["Be", 0.4067, 0.1988, 0.8212], ["O", 0.9588, 0.4726, 0.9608], ["Y", 0.6968, 0.521, 0.8108], ["O", 0.9133, 0.0084, 0.8484], ["Be", 0.5638, 0.6976, 0.7962], ["Y", 0.718, 0.8277, 0.8587], ["Y", 0.593, 0.3139, 0.8678], ["O", 0.5723, 0.428, 0.7706], ["O", 0.313, 0.1489, 0.7936], ["O", 0.4559, 0.1072, 0.8381], ["Be", 0.9783, 0.3488, 0.9478], ["O", 0.6964, 0.5644, 0.8639], ["Be", 0.6722, 0.5317, 0.7462], ["O", 0.3421, 0.6911, 0.9615], ["O", 0.8551, 0.0297, 0.7638], ["O", 0.0243, 0.6592, 0.7069], ["Y", 0.3139, 0.8371, 0.934], ["O", 0.6508, 0.2814, 0.6638], ["Y", 0.9924, 0.8733, 0.9363], ["O", 0.1465, 0.8331, 0.9599], ["Be", 0.9227, 0.0354, 0.7309], ["O", 0.1053, 0.3862, 0.8597], ["O", 0.9469, 0.3857, 0.7304], ["O", 0.5959, 0.94, 0.8458], ["O", 0.3634, 0.6941, 0.6681], ["O", 0.0506, 0.1406, 0.9154], ["O", 0.7911, 0.1304, 0.6615], ["O", 0.6702, 0.8438, 0.6648], ["O", 0.4718, 0.3517, 0.832], ["O", 0.8367, 0.5143, 0.9117], ["O", 0.8687, 0.1842, 0.9591], ["O", 0.6486, 0.6767, 0.7379], ["Y", 0.9291, 0.6803, 0.8698], ["Y", 0.3174, 0.4261, 0.846], ["Be", 0.0853, 0.7919, 0.815], ["O", 0.7061, 0.7363, 0.8105], ["Y", 0.0988, 0.0728, 0.8188], ["O", 0.0141, 0.037, 0.9645], ["Y", 0.6474, 0.0005, 0.7414], ["O", 0.2566, 0.626, 0.9067], ["Be", 0.5139, 0.7015, 0.7407], ["O", 0.3308, 0.1668, 0.6666], ["O", 0.6849, 0.8242, 0.9541], ["O", 0.127, 0.8737, 0.8483], ["O", 0.0332, 0.5576, 0.8751], ["O", 0.2405, 0.7565, 0.7475], ["O", 0.1486, 0.8414, 0.6659], ["O", 0.3131, 0.0181, 0.7208], ["Be", 0.8396, 0.5068, 0.9482], ["Y", 0.3273, 0.5172, 0.9357], ["O", 0.8766, 0.2339, 0.809], ["O", 0.7206, 0.9818, 0.9012], ["Y", 0.0016, 0.2712, 0.7696], ["O", 0.36, 0.5533, 0.7421], ["O", 0.2186, 0.142, 0.8616], ["O", 0.8617, 0.6574, 0.6649], ["O", 0.8122, 0.0299, 0.7081], ["Be", 0.4047, 0.7166, 0.8883], ["Y", 0.3449, 0.4725, 0.6958], ["Y", 0.8534, 0.8217, 0.7676], ["O", 0.6727, 0.353, 0.9592], ["Y", 0.6611, 0.5852, 0.9163], ["O", 0.5127, 0.9778, 0.6673], ["O", 0.5087, 0.0106, 0.9562], ["O", 0.3633, 0.2046, 0.958], ["Y", 0.7132, 0.6895, 0.6922], ["O", 0.0864, 0.4971, 0.7857], ["O", 0.3406, 0.411, 0.8953], ["Be", 0.1717, 0.9898, 0.8716], ["O", 0.5262, 0.3234, 0.9127], ["O", 0.0645, 0.1914, 0.7275], ["Y", 0.276, 0.2, 0.9116], ["O", 0.9593, 0.9117, 0.7251], ["O", 0.8354, 0.6482, 0.9577], ["Y", 0.973, 0.261, 0.6918], ["O", 0.1294, 0.3379, 0.9579], ["Be", 0.5213, 0.8304, 0.678], ["Y", 0.3092, 0.6582, 0.7824], ["Y", 0.2835, 0.8157, 0.7007], ["O", 0.9301, 0.3318, 0.9134], ["O", 0.7408, 0.3584, 0.8305], ["O", 0.3251, 0.6514, 0.8554], ["Y", 0.6562, 0.1277, 0.817], ["O", 0.1674, 0.2827, 0.8], ["O", 0.5055, 0.4828, 0.9561], ["O", 0.9763, 0.4405, 0.6644], ["Be", 0.6527, 0.1329, 0.6762], ["O", 0.8247, 0.6077, 0.7635], ["O", 0.5415, 0.787, 0.7721], ["Y", 0.8269, 0.4371, 0.6954], ["O", 0.9478, 0.6393, 0.8216], ["O", 0.667, 0.4743, 0.7131], ["O", 0.8448, 0.7875, 0.8984], ["Y", 0.9429, 0.1745, 0.881], ["O", 0.1712, 0.3332, 0.6676], ["O", 0.4264, 0.5609, 0.8046], ["O", 0.6584, 0.1726, 0.7107], ["O", 0.3449, 0.299, 0.7209], ["O", 0.0597, 0.8866, 0.7906], ["O", 0.2383, 0.7973, 0.8062], ["Be", 0.9403, 0.4668, 0.9017], ["Y", 0.6885, 0.1776, 0.9316], ["Be", 0.5143, 0.3309, 0.9482], ["O", 0.5236, 0.5318, 0.6672], ["Be", 0.1781, 0.5509, 0.8758], ["O", 0.6613, 0.1628, 0.883], ["Y", 0.3059, 0.9716, 0.7699], ["Be", 0.0104, 0.726, 0.6789], ["Y", 0.3598, 0.3634, 0.7695], ["Y", 0.3526, 0.876, 0.8478], ["Be", 0.6053, 0.9968, 0.8807]]}, "definitions": "The barrier for holes is the channel's valence edge less the insulator's, and that for electrons is the insulator's conduction edge less the channel's. By our own rule, the glass's valence edge passes over one filled level for every 20 anions, which in oxides usually puts it 0.2 to 0.7 eV under the highest, and with nitrogen can put it further. Its conduction edge passes over up to as many empty levels that are spread over fewer than ten atoms.", "run_times": ["r²SCAN and HSE06 on the channel's crystal (4 atoms): 11 s on 16 vCPUs (Intel Xeon).", "melt, quench and vibrations of the glass with PET-MAD, 6 runs (115 atoms): 3,031 to 3,134 s each on 4 vCPUs (AMD EPYC).", "r²SCAN relaxation of the glass in the DFT code, 6 runs (115 atoms): 94 to 575 s each on 16 vCPUs (AMD EPYC, Intel Xeon).", "levels of the glass in the DFT code, once with HSE06 and twice with dielectric-dependent PBE0, 6 runs (115 atoms): 187 to 398 s each on 16 vCPUs (AMD EPYC, Intel Xeon).", "melt and quench of the insulator on the channel with PET-MAD, 10 runs (292 atoms): 877 to 1,833 s each on 16 vCPUs (AMD EPYC, Intel Xeon).", "r²SCAN relaxation of the stack in the DFT code, 10 runs (382 atoms): 341 to 875 s each on 16 vCPUs (AMD EPYC, Intel Xeon)."]}